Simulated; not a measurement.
{"formula": "RhIr2O6", "space_group": "P321", "property": "Mössbauer parameters", "of": {"nucleus": "193Ir"}, "method": {"name": "r²SCAN", "program": "dft", "known_error": "These runs use the DFT code's usual PAW data, as the ground state did."}, "notes": ["The hyperfine field rests on the calculated magnetic order, leaves out its orbital and dipolar parts, which can be as large, and isn't given as a value. It has hardly been tested at this nucleus, and may be several times off.", "Spin–orbit coupling is left out, which can move the gradients at and beside Ir. In our tests it moved some heavy elements' by next to nothing, and Bi's in Bi₂Se₃ by over half.", "The gradients are those of the magnetic state, whose order, uneven filling of the orbitals or slight distortion can give a site a gradient or an asymmetry that the structure's symmetry forbids.", "The gradient at Ir depends on how its open d shell is filled, which spin–orbit coupling, left out here, can change. In our tests on four salts of Fe with nearly degenerate d orbitals, the splittings were mostly 1.6 to 3 times too large.", "Where the asymmetry is near 1, the signs and Vzz's axis say little.", "The remaining notes are on the crystal's structure and ground state.", "Without a U, r²SCAN can turn an insulating oxide or halide with moments into a metal.", "r²SCAN can give a metal moments that are too large, or that the real one lacks, and can choose the wrong order."], "values": {"sites": {"Ir1": {"isomer_shift_mm_per_s": -1.03, "quadrupole_splitting_mm_per_s": 2.75, "Vzz_1e21_V_per_m2": 16.3, "asymmetry": 0.78, "Vzz_axis": "at 65° to its shortest bond (to O)", "contact_hyperfine_field_T": null}, "Ir2": {"isomer_shift_mm_per_s": -0.95, "quadrupole_splitting_mm_per_s": 3.02, "Vzz_1e21_V_per_m2": 17.3, "asymmetry": 0.91, "Vzz_axis": "along c", "contact_hyperfine_field_T": null}}, "mean_isomer_shift_mm_per_s": -0.99}, "structure": {"cell": {"a": 8.73, "c": 4.241}, "sites": [["Rh", "1a", 0, 0, 0], ["Rh", "2d", "1/3", "2/3", 0.4941], ["Ir", "3e", 0.3499, 0, 0], ["Ir", "3f", 0.6839, 0, 0.5], ["O", "6g", 0.1029, 0.2232, 0.2374], ["O", "6g", 0.1117, 0.5756, 0.247], ["O", "6g", 0.2131, 0.4435, 0.7364]], "relaxed_in": "r²SCAN", "starting_structure": "a calculated one from the Alexandria database"}, "ground_state": {"method": "r²SCAN", "program": "dft", "energy_above_hull_meV_per_atom": 93, "magnetic_order": "ferromagnetic"}, "notes_on_the_results": {"notes": ["The parameters are for atoms at rest. Velocities are for the γ ray of 73 keV. The splitting has the sign of eQVzz, for the ground level's tabulated quadrupole moment Q of +751 mb (Stone, IAEA, INDC(NDS)-0833, 2021). A site's number counts its element's sites in the structure's order.", "At Ir1 the calculation gives a contact hyperfine field of −19.3 T, counted as positive along the crystal's net spin moment.", "At Ir2 the calculation gives a contact hyperfine field of −16.2 T, counted as positive along the crystal's net spin moment.", "By Löwdin's projections in the DFT code, Ir1's d orbitals hold 6.98 electrons, and dxy + dx²−y² − (dxz + dyz)/2 − dz² is +0.05, with z along the axis of Vzz; Ir2's d orbitals hold 6.99 electrons, and dxy + dx²−y² − (dxz + dyz)/2 − dz² is +0.11, with z along the axis of Vzz. These counts move charge from anions to cations, so they compare only between sites with like neighbours, and to about 0.03 electron. A positive imbalance makes Vzz more positive, but uneven p orbitals, which aren't counted, often outweigh it.", "The isomer shift is against Ir metal, from the density at the nucleus by a straight line that is fitted to the measured shifts of 7 sites. So few sites make the known error itself unsure, and five of them are complex ions, which we calculated in salts of our own choice."]}, "run_times": {"this_property": ["r²SCAN single point with electric field gradients (27 atoms, 360 k-points, spin-polarised): 68 s on 16 vCPUs (Intel Xeon).", "r²SCAN single point with electric field gradients on a coarser k-mesh as a check (27 atoms, 250 k-points, spin-polarised): 10 min on 4 vCPUs (Intel Xeon).", "r²SCAN single point (27 atoms, 360 k-points, spin-polarised): 4.1 min on 16 vCPUs (Intel Xeon).", "Together these used 2.1 vCPU-hours."]}}